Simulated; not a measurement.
{"material": "amorphous SiO₂/largely crystalline HfO₂ with an oxide layer of 50% Pr and 50% Zr", "family": "dipole layers between amorphous silica and largely crystalline hafnia", "design": {"dopant": "Zr", "codopant": "Pr", "share": 50}, "added_cations_1e14_per_cm2": {"Pr": 3.63, "Zr": 3.63}, "method": "Learned potentials made this structure. NEP89 quenched the two films, and PET-MAD relaxed them, and then, with every mass set to 25 u, melted the middle of the stack at 5000 K, held it at 3200 K for 4.5 ps, cooled it to 1400 K in 9 ps and then to 100 K, and relaxed it. r²SCAN in our DFT code at 500 eV (PAW, Γ point, dipole correction) then relaxed it for up to 12 steps, towards 0.12 eV/Å. Atoms tagged 0 stayed where the potentials put them, and those tagged 2 moved as one body. The undoped stacks' and crystalline oxides' values were calculated beforehand in our DFT code, with the same PAW files. A threshold shift is the vacuum step of a blank, which is the same stack with a layer of HfO₂, less this stack's. The learned potential is poor for open 4f shells, so it melted La in place of Pr, and only the DFT relaxation tells the two apart. There Pr is trivalent, with its 4f electrons held in the core, so their levels are left out of the gap.", "check_against_measurements": "This method missed its check: for six elements, differences between mean shifts were 0.32 V off, where 0.25 was allowed and predicting no change gives 0.44. That supports a large change's direction, and not its size. The other quantities are unchecked. No measured shift was compared for Pr. No measured shift was compared for Zr.", "limits": "There is no silicon channel, gate metal or fixed charge, and the layer was put at the interface by hand. The potentials have no explicit long-range electrostatics. PET-MAD's energies favour large dipoles more than r²SCAN's do, so it probably exaggerates differences between layers. The slab's free faces can set its gap. The melt's height is fixed by an assumed volume for each oxide, which the added thickness mostly repeats.", "note": "This is one small glass. Its step scatters from glass to glass by 0.6 to 1.2 V, depending on the layer, so only the mean of many is a prediction. A state's shares are as our DFT code divides it among the atoms, and another division would give other shares.", "caution": "Some of these results are doubtful; see the notes after them.", "zero_of_the_shifts": "The blank only adds HfO₂ to HfO₂, which should shift nothing, yet its vacuum step lies 0.26 ± 0.05 V from that of the stack with no layer, for an unknown cause. So the zero of these shifts is unsure by about that much, and those from the blank were mostly more negative than the measured ones.", "threshold_shift_of_all_cells_V": {"mean": -0.477, "standard_error": 0.066, "cells": 127, "mean_from_the_stack_with_no_layer": -0.214}, "r2SCAN": {"vacuum_step_hafnia_less_silica_eV": -0.573, "slab_gap_eV": 4.18, "highest_filled_state_shares": {"O": 0.96, "Si": 0.0, "Hf": 0.04, "Pr": 0.0, "Zr": 0.0}, "lowest_empty_state_shares": {"O": 0.44, "Si": 0.01, "Hf": 0.16, "Pr": 0.26, "Zr": 0.13}, "threshold_shift_V": -0.971, "largest_force_left_eV_per_angstrom": 0.078, "dopants": {"Pr": {"effective_coordination_number": 5.1, "oxygen_bond_angstrom": 2.398, "share_of_its_oxygens_on_Si": 0.44, "share_of_its_oxygens_on_Hf": 0.38}, "Zr": {"effective_coordination_number": 5.52, "oxygen_bond_angstrom": 2.111, "share_of_its_oxygens_on_Si": 0.42, "share_of_its_oxygens_on_Hf": 0.54}}, "Si_O_Si_bridges": 42, "oxygens_on_one_Si": 12, "O_O_bonds": 0}, "structure_from_the_learned_potentials": {"cell_angstrom": [10.5, 10.5, 29.0], "elements": "O Si Si Si O O O Si O O O O O O O Si O O Si Si O O Si O O Si O O Si O Si O Si O Si O O O Si O O O O O Si Si O O O Si O O O O Si O O Si O O O O O Si O Si O Si Si Si O O O O O Hf O Hf O O Hf Hf Hf Hf Hf O O O Hf O O O O Hf O Hf O O O O O O O O O O O O O Hf O Hf Hf O Hf Hf O O O O Hf Hf O O O Hf O O Hf O Hf Hf Hf O O O Hf O O O O Hf O O Pr O O Pr Zr O O O Pr O Zr Zr O O O O O Zr O Pr O O", "tags": "1110101001101010110001001000111010000111111011110110101010000101001110101111211111112121212222212212122212221221222111112111222111222211221221211111111111111111111111", "positions_angstrom": [[2.28, 2.916, 14.404], [6.053, 9.17, 10.236], [0.927, 9.081, 11.973], [6.634, 8.382, 7.305], [8.443, 1.284, 11.768], [3.826, 2.789, 8.62], [6.582, 5.638, 11.31], [9.465, 2.589, 8.073], [0.504, 2.255, 7.609], [8.251, 2.054, 16.333], [2.071, 8.066, 9.123], [0.215, 10.23, 7.566], [4.487, 8.711, 10.053], [9.564, 5.928, 5.885], [6.191, 0.252, 10.663], [0.152, 10.073, 5.931], [0.497, 2.374, 11.677], [9.15, 3.77, 12.281], [8.408, 1.641, 5.636], [4.251, 2.934, 7.08], [5.741, 6.997, 7.307], [1.484, 0.126, 12.233], [5.97, 5.375, 7.228], [7.142, 5.053, 6.164], [5.128, 6.988, 13.312], [5.689, 0.572, 5.898], [8.088, 7.968, 6.762], [10.138, 7.206, 8.196], [9.388, 2.546, 11.273], [10.472, 1.886, 14.453], [6.179, 4.433, 10.3], [8.391, 1.663, 7.271], [3.434, 3.248, 10.098], [6.766, 9.087, 8.747], [2.854, 0.858, 5.944], [1.548, 0.157, 5.272], [4.211, 0.313, 5.228], [1.24, 0.799, 9.76], [0.524, 7.628, 9.487], [3.483, 5.641, 15.051], [4.632, 4.127, 10.658], [7.744, 6.818, 13.493], [2.066, 4.098, 10.106], [4.683, 4.481, 6.781], [1.392, 1.761, 15.226], [3.126, 7.91, 10.374], [2.404, 8.424, 11.736], [9.349, 2.512, 9.672], [3.076, 2.492, 6.019], [6.791, 1.511, 11.516], [0.587, 6.242, 10.329], [6.43, 4.784, 8.664], [1.464, 5.132, 12.502], [9.149, 4.119, 7.676], [4.327, 7.008, 14.767], [2.651, 0.53, 7.554], [3.225, 6.32, 10.681], [9.586, 7.378, 6.662], [9.504, 0.503, 5.237], [8.792, 3.213, 5.237], [6.974, 1.133, 5.047], [3.125, 1.985, 11.126], [6.045, 9.573, 6.392], [1.645, 1.327, 11.208], [5.433, 1.809, 6.935], [8.686, 4.574, 6.182], [6.633, 8.24, 11.438], [6.552, 6.893, 12.434], [1.849, 5.466, 10.973], [1.196, 0.878, 8.188], [6.822, 2.946, 10.683], [10.424, 8.464, 5.765], [8.334, 2.604, 20.202], [4.959, 2.678, 20.276], [1.454, 5.16, 19.97], [8.492, 6.578, 18.71], [10.201, 1.29, 22.137], [3.197, 4.059, 19.849], [4.998, 0.01, 19.864], [3.261, 0.019, 17.984], [4.93, 1.376, 18.342], [10.404, 9.34, 19.755], [1.354, 6.589, 18.47], [6.658, 9.206, 19.802], [6.701, 5.07, 23.526], [1.572, 7.884, 20.183], [4.953, 9.022, 23.89], [1.165, 7.456, 16.502], [4.953, 7.654, 22.42], [4.903, 5.211, 19.725], [3.197, 3.819, 21.94], [6.701, 6.537, 22.131], [10.205, 3.819, 21.943], [10.201, 5.068, 23.529], [3.199, 1.29, 22.135], [8.294, 1.451, 18.315], [4.948, 3.772, 23.891], [1.454, 9.018, 23.892], [9.799, 4.8, 14.868], [10.2, 6.538, 22.136], [3.313, 2.668, 18.368], [1.453, 3.771, 23.903], [1.45, 0.961, 23.953], [8.451, 0.964, 23.951], [10.158, 2.269, 18.523], [8.448, 6.216, 23.95], [6.708, 3.817, 21.943], [4.952, 0.962, 23.945], [6.574, 7.784, 18.332], [4.952, 2.403, 22.419], [6.709, 9.066, 21.937], [1.547, 1.376, 18.553], [1.451, 7.653, 22.417], [1.45, 6.215, 23.95], [8.452, 7.655, 22.418], [10.189, 3.935, 19.801], [8.694, 9.293, 15.672], [8.626, 10.338, 19.542], [10.125, 5.256, 18.193], [6.665, 10.404, 17.875], [10.201, 10.315, 23.523], [3.316, 9.203, 19.797], [3.215, 7.87, 18.132], [3.505, 8.443, 15.013], [3.203, 6.539, 22.136], [6.704, 10.318, 23.522], [10.203, 9.067, 21.936], [6.177, 9.969, 15.092], [6.688, 3.978, 19.869], [8.294, 7.895, 20.311], [1.45, 2.406, 22.426], [8.453, 2.407, 22.424], [3.2, 10.314, 23.522], [8.456, 3.773, 23.901], [0.662, 10.128, 17.813], [1.497, 2.664, 20.253], [3.2, 5.067, 23.527], [6.705, 1.289, 22.132], [6.186, 1.503, 13.008], [4.953, 6.215, 23.953], [8.455, 9.021, 23.893], [4.994, 6.156, 17.888], [3.2, 9.066, 21.935], [10.147, 7.772, 18.562], [4.381, 0.51, 14.327], [4.493, 1.972, 16.141], [4.947, 8.023, 20.328], [8.307, 0.675, 14.469], [0.301, 3.849, 13.518], [0.098, 8.692, 13.252], [8.216, 6.778, 16.573], [1.539, 2.418, 16.693], [9.773, 7.238, 14.807], [5.218, 4.541, 16.655], [2.215, 9.101, 16.577], [6.964, 8.682, 16.424], [6.942, 5.238, 18.214], [5.459, 7.162, 16.011], [1.598, 10.474, 20.121], [2.04, 0.27, 15.243], [8.487, 5.117, 20.165], [3.408, 3.805, 16.205], [3.0, 5.221, 17.863], [7.642, 4.425, 16.099], [6.604, 2.589, 18.319], [0.065, 8.784, 10.574]]}, "structure_after_r2SCAN": {"cell_angstrom": [10.5, 10.5, 29.0], "elements": "O Si Si Si O O O Si O O O O O O O Si O O Si Si O O Si O O Si O O Si O Si O Si O Si O O O Si O O O O O Si Si O O O Si O O O O Si O O Si O O O O O Si O Si O Si Si Si O O O O O Hf O Hf O O Hf Hf Hf Hf Hf O O O Hf O O O O Hf O Hf O O O O O O O O O O O O O Hf O Hf Hf O Hf Hf O O O O Hf Hf O O O Hf O O Hf O Hf Hf Hf O O O Hf O O O O Hf O O Pr O O Pr Zr O O O Pr O Zr Zr O O O O O Zr O Pr O O", "tags": "1110101001101010110001001000111010000111111011110110101010000101001110101111211111112121212222212212122212221221222111112111222111222211221221211111111111111111111111", "positions_angstrom": [[2.33, 2.846, 14.061], [6.085, 9.15, 10.231], [0.932, 9.122, 11.9], [6.634, 8.382, 7.305], [8.479, 1.234, 11.684], [3.826, 2.789, 8.62], [6.686, 5.591, 11.231], [9.465, 2.589, 8.073], [0.504, 2.255, 7.609], [8.254, 2.073, 15.962], [2.109, 8.091, 9.075], [0.215, 10.23, 7.566], [4.511, 8.722, 10.097], [9.564, 5.928, 5.885], [6.195, 0.225, 10.667], [0.152, 10.073, 5.931], [0.526, 2.38, 11.589], [9.137, 3.739, 12.221], [8.408, 1.641, 5.636], [4.251, 2.934, 7.08], [5.741, 6.997, 7.307], [1.585, 0.125, 12.168], [5.97, 5.375, 7.228], [7.142, 5.053, 6.164], [5.108, 6.929, 13.027], [5.689, 0.572, 5.898], [8.088, 7.968, 6.762], [10.138, 7.206, 8.196], [9.414, 2.52, 11.233], [10.506, 1.824, 14.203], [6.212, 4.402, 10.264], [8.391, 1.663, 7.271], [3.467, 3.269, 10.096], [6.766, 9.087, 8.747], [2.854, 0.858, 5.944], [1.548, 0.157, 5.272], [4.211, 0.313, 5.228], [1.267, 0.784, 9.745], [0.557, 7.664, 9.443], [3.458, 5.6, 14.732], [4.675, 4.116, 10.676], [7.712, 6.703, 13.452], [2.098, 4.112, 10.074], [4.683, 4.481, 6.781], [1.461, 1.686, 14.892], [3.144, 7.912, 10.343], [2.369, 8.367, 11.699], [9.349, 2.49, 9.647], [3.076, 2.492, 6.019], [6.83, 1.513, 11.436], [0.628, 6.283, 10.287], [6.43, 4.784, 8.664], [1.483, 5.186, 12.437], [9.149, 4.119, 7.676], [4.302, 6.963, 14.469], [2.651, 0.53, 7.554], [3.268, 6.319, 10.596], [9.586, 7.378, 6.662], [9.504, 0.503, 5.237], [8.792, 3.213, 5.237], [6.974, 1.133, 5.047], [3.168, 1.993, 11.098], [6.045, 9.573, 6.392], [1.691, 1.342, 11.169], [5.433, 1.809, 6.935], [8.686, 4.574, 6.182], [6.747, 8.202, 11.363], [6.598, 6.841, 12.322], [1.883, 5.493, 10.916], [1.196, 0.878, 8.188], [6.851, 2.903, 10.565], [10.424, 8.464, 5.765], [8.377, 2.535, 19.786], [4.99, 2.611, 19.878], [1.488, 5.09, 19.59], [8.533, 6.502, 18.346], [10.242, 1.223, 21.723], [3.236, 3.994, 19.456], [5.036, -0.062, 19.47], [3.297, -0.053, 17.603], [4.976, 1.312, 17.94], [10.426, 9.266, 19.351], [1.392, 6.516, 18.1], [6.695, 9.158, 19.402], [6.742, 5.002, 23.112], [1.606, 7.817, 19.782], [4.993, 8.954, 23.476], [1.221, 7.381, 16.128], [4.993, 7.586, 22.006], [4.947, 5.138, 19.354], [3.237, 3.752, 21.526], [6.741, 6.47, 21.717], [10.245, 3.752, 21.529], [10.241, 5.001, 23.114], [3.24, 1.223, 21.72], [8.324, 1.408, 17.922], [4.989, 3.705, 23.476], [1.494, 8.951, 23.478], [9.868, 4.813, 14.71], [10.241, 6.471, 21.721], [3.361, 2.609, 17.976], [1.494, 3.704, 23.488], [1.491, 0.894, 23.538], [8.491, 0.897, 23.537], [10.204, 2.188, 18.127], [8.488, 6.149, 23.535], [6.749, 3.75, 21.528], [4.993, 0.895, 23.53], [6.59, 7.726, 17.965], [4.992, 2.336, 22.005], [6.749, 8.999, 21.523], [1.591, 1.318, 18.176], [1.491, 7.586, 22.003], [1.49, 6.147, 23.536], [8.492, 7.588, 22.004], [10.226, 3.866, 19.396], [8.77, 9.243, 15.461], [8.657, 10.273, 19.12], [10.167, 5.191, 17.818], [6.688, 10.354, 17.466], [10.242, 10.248, 23.109], [3.361, 9.138, 19.409], [3.249, 7.805, 17.752], [3.531, 8.422, 14.664], [3.243, 6.472, 21.721], [6.744, 10.251, 23.108], [10.244, 9.0, 21.522], [6.264, 9.82, 14.672], [6.714, 3.91, 19.465], [8.346, 7.848, 19.904], [1.491, 2.338, 22.012], [8.494, 2.34, 22.01], [3.241, 10.247, 23.108], [8.497, 3.706, 23.487], [0.703, 10.055, 17.406], [1.546, 2.598, 19.845], [3.24, 5.0, 23.112], [6.745, 1.222, 21.718], [6.245, 1.593, 12.917], [4.993, 6.148, 23.538], [8.495, 8.954, 23.479], [5.023, 6.118, 17.548], [3.241, 8.999, 21.521], [10.186, 7.699, 18.162], [4.442, 0.425, 14.031], [4.545, 1.878, 15.802], [4.98, 7.943, 19.916], [8.365, 0.601, 14.227], [0.352, 3.841, 13.4], [0.01, 8.837, 13.139], [8.226, 6.738, 16.244], [1.594, 2.375, 16.34], [9.839, 7.217, 14.622], [5.241, 4.486, 16.282], [2.239, 9.06, 16.241], [7.004, 8.59, 16.061], [6.972, 5.181, 17.827], [5.449, 7.091, 15.684], [1.617, 10.406, 19.721], [2.128, 0.217, 14.906], [8.521, 5.044, 19.781], [3.456, 3.745, 15.871], [3.042, 5.157, 17.508], [7.614, 4.452, 15.66], [6.627, 2.522, 17.944], [0.089, 8.842, 10.488]]}, "notes_on_the_results": {"known_limit": "Where our DFT code holds a lanthanide's 4f shell in the core, it uses pslibrary's PAW files with an added f projector. That projector was set by agreement with VASP, so a repeat in VASP isn't wholly independent. "}, "run_times": ["melt and quench of 2 cells with the learned potential PET-MAD, 64 runs (166 atoms): 2,256 to 5,454 s each on 4 vCPUs (AMD EPYC, Intel Xeon).", "r²SCAN relaxation in our DFT code, 128 runs (166 atoms): 138 to 1,035 s each on 16 vCPUs (AMD EPYC, Intel Xeon).", "HSE06 single point in our DFT code, 4 runs (166 atoms): 427 to 1,024 s each on 16 vCPUs (AMD EPYC, Intel Xeon)."]}